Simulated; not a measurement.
{"formula": "Y3Ir2Zn9", "space_group": "Immm", "property": "plasma frequency and Fermi velocity", "method": {"name": "r²SCAN", "program": "The DFT code and BoltzTraP2 26.3.1", "known_error": "In our tests on 28 metals, its plasma frequencies missed the measured ones by 13% in the median and were mostly too high, most of all in the magnets Fe and FeSn, at 1.7 and 2.6 times the measured."}, "notes": ["BoltzTraP2 interpolated the bands from 2493 irreducible k-points. The sums over the Fermi surface are at 300 K, without spin–orbit coupling. The plasma frequency is Drude's, unscreened. All electrons are taken to have one mean free path λ, which isn't calculated. Correlations that make electrons heavier are left out."], "values": {"plasma_frequency_eV": 3.57, "rms_fermi_velocity_1e5_m_per_s": 3.76, "resistivity_times_mean_free_path_1e-16_ohm_m2": 16.4, "lowest_plasma_frequency_eV": 2.66, "highest_plasma_frequency_eV": 4.27, "resistivity_times_mean_free_path_along_best_axis_1e-16_ohm_m2": 11.8, "resistivity_times_mean_free_path_along_worst_axis_1e-16_ohm_m2": 25.8}, "structure": {"cell": {"a": 4.243, "b": 8.874, "c": 12.785}, "sites": [["Y", "2a", 0, 0, 0], ["Y", "4i", 0, 0, 0.3081], ["Ir", "4h", 0, 0.1903, 0.5], ["Zn", "2d", 0.5, 0, 0.5], ["Zn", "8l", 0, 0.2788, 0.1266], ["Zn", "8l", 0, 0.3592, 0.3348]], "relaxed_in": "r²SCAN", "starting_structure": "a calculated one from the Alexandria database"}, "ground_state": {"method": "r²SCAN", "program": "dft", "energy_above_hull_meV_per_atom": 33, "magnetic_order": "none"}, "notes_on_the_results": {"notes": ["The plasma frequency is 4.27 eV along a, 3.60 along c and 2.66 along b, with a root mean square of 3.57. On their own k-mesh, these sums have 0.59 states per eV and atom at the Fermi level.", "The resistivity times λ is 11.8 × 10⁻¹⁶ Ω m² along a, 16.8 along c and 25.8 along b, with a harmonic mean of 16.4."]}, "run_times": {"this_property": ["r²SCAN single point with band energies, 10 runs (14 atoms, 189 k-points): from 10 s (bands at 64 k-points) to 68 s (bands at 1,246 k-points) on 16 vCPUs (AMD EPYC), summing to 5.3 min.", "BoltzTraP2, band interpolation and Boltzmann transport, 5 runs (14 atoms, 8 bands): from 3 s (64 irreducible k-points) to 43 s (2,493 irreducible k-points) on 4 vCPUs (AMD EPYC), summing to 60 s.", "Together these used 89 vCPU-minutes."]}}